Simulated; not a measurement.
{"formula": "CrTi4S8", "space_group": "C2/m", "property": "relaxed structure and formation energy", "method": {"name": "r²SCAN", "program": "dft", "known_error": "On magnetic metals in our tests, it missed measured formation enthalpies by 0.08 eV per atom and volumes by 2% on average. Its competing phases and elements may have used any of our builds. Put on one zero, their energies agreed within 0.13 meV per atom in nine of ten, but about one magnetic run in fifty ended in another state."}, "notes": ["A learned potential took the relaxation's first steps, and DFT finished it. No distortion of lower symmetry was looked for, except any that an order of spins or orbitals brings, so the crystal may be unstable against one.", "The hull is built from a list of measured and predicted phases of these elements, in the same method. Most of those were relaxed by a learned potential and then loosely by DFT, which in a few left the potential's cell as it was.", "In our tests the cohesive energies of 22 transition metals missed by 0.4 eV per atom on average, and a compound carries its elements' errors in proportion.", "The states at the Fermi level are averaged over about 0.1 eV.", "A label such as Ti1 counts that element's sites, in the structure's order.", "Our list of phases has no other structure of this formula, so none was compared.", "Without a U, r²SCAN can turn an insulating sulfide or selenide with moments into a metal, as r²SCAN did GaV₄S₈ in our tests, though most such metals had no gap in HSE06 either.", "r²SCAN can give a metal moments that are too large, or that the real one lacks, and can choose the wrong order."], "values": {"formation_energy_eV_per_atom": -1.5, "energy_above_hull_meV_per_atom": 0, "cohesive_energy_eV_per_atom": 5.03, "band_gap_eV": 0.0, "states_at_fermi_level_per_eV_per_atom": 0.39, "unenhanced_sommerfeld_coefficient_mJ_per_K2_per_mol_of_atoms": 0.92, "density_g_per_cm3": 3.54, "volume_Å3_per_atom": 18.05, "magnetic_order": "antiferromagnetic", "kind_of_order_is_decided_in_this_method": true, "net_moment_μB_per_formula_unit": 0.0, "dimensions_of_bonding": 3, "is_polar": false, "nearest_neighbours_Å": {"Ti–S": 2.38, "Cr–S": 2.43}, "neighbours": {"Cr": "6 S (4 at 2.43 and 2 at 2.44 Å) and 2 Ti at 3.01 Å [CrS₆ octahedron, angles 87 to 93°]", "Ti1": "6 S (2 at 2.39, 2 at 2.46 and 2 at 2.47 Å) [TiS₆ octahedron, angles 87 to 94°]", "Ti2": "6 S (1 at 2.38, 2 at 2.43 and 3 at 2.47 Å) and 1 Cr at 3.01 Å [TiS₆ octahedron, angles 85 to 93°]", "S1": "1 Cr at 2.44 Å and 3 Ti at 2.47 Å", "S2": "3 Ti (1 at 2.38 and 2 at 2.39 Å)", "S3": "1 Cr at 2.43 Å and 3 Ti (1 at 2.43, 1 at 2.46 and 1 at 2.47 Å)"}, "shortest_distances_of_other_pairs_Å": {"Ti–Ti": 3.26}, "lowest_mixture_of_other_formulas": [{"formula": "CrTi6S12", "space_group": "C2/m", "share_of_atoms": 0.487, "formation_energy_eV_per_atom": -1.498, "structure_is_by_analogy": true}, {"formula": "Ti2S3", "space_group": "Cc", "share_of_atoms": 0.385, "formation_energy_eV_per_atom": -1.641, "structure_is_by_analogy": true}, {"formula": "Cr2S3", "space_group": "R-3", "share_of_atoms": 0.128, "formation_energy_eV_per_atom": -1.044, "structure_is_from": "the Materials Project"}], "energy_above_that_mixture_meV_per_atom": -5}, "structure": {"cell": {"a": 11.601, "b": 6.857, "c": 8.206, "beta": 134.04}, "sites": [["Cr", "2a", 0, 0, 0], ["Ti", "4h", 0, 0.262, 0.5], ["Ti", "4i", 0.2621, 0, 0.0062], ["S", "4i", 0.0308, 0, 0.3255], ["S", "4i", 0.4568, 0, 0.666], ["S", "8j", 0.2088, 0.2438, 0.1684]], "relaxed_in": "r²SCAN", "before_relaxation": {"source": "a calculated one, made by putting other elements into a structure from the Materials Project or the Crystallography Open Database and relaxing it with the learned potential PET-OMat", "space_group": "C2/m", "cell": {"a": 11.439, "b": 6.822, "c": 8.181, "beta": 133.88}, "sites": [["Cr", "2a", 0, 0, 0], ["Ti", "4h", 0, 0.262, 0.5], ["Ti", "4i", 0.2575, 0, 0.0091], ["S", "4i", 0.0362, 0, 0.3276], ["S", "4i", 0.4546, 0, 0.6651], ["S", "8j", 0.2047, 0.247, 0.1684]]}}, "notes_on_the_results": {"notes": ["Through its 6 S, Cr shares faces with 2 Ti, and corners with 12 Ti. Through its 6 S, Ti1 shares edges with 6 Ti, and corners with 4 Cr. Through its 6 S, Ti2 shares a face with 1 Cr, edges with 6 Ti, and corners with 2 Cr.", "The formation energy is relative to antiferromagnetic bcc Cr, ω-Ti (lower in r²SCAN than its usual form) and orthorhombic S₈.", "The relaxed crystal is itself among the listed phases, one built by analogy with a form of CoTi₄S₈."]}, "run_times": {"relaxation_and_ground_state": ["r²SCAN single point, 2 runs (13 atoms): 11 s (135 k-points, light settings) and 14 s (45 k-points, spin-polarised) on 4 vCPUs (AMD EPYC).", "r²SCAN single point, 11 runs (spin-polarised): from 10 s (13 atoms, 135 k-points, light settings) to 34 s (26 atoms, 180 k-points) on 16 vCPUs (AMD EPYC), summing to 3.3 min.", "r²SCAN relaxation, 2 runs (spin-polarised, 6 steps): 19 s (13 atoms, 180 k-points) and 44 s (26 atoms, 90 k-points) on 16 vCPUs (AMD EPYC).", "r²SCAN single point with band energies (26 atoms, 180 k-points, bands at 155 k-points, spin-polarised): 62 s on 16 vCPUs (AMD EPYC).", "Together these used 88 vCPU-minutes."]}}